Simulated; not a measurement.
{"formula": "RuS2", "space_group": "Pa-3", "property": "the band gap in LAK, TASK, mTASK or HLE17, semilocal stand-ins for a hybrid", "method": {"name": "a meta-GGA made for gaps, starting from the crystal as relaxed in r²SCAN", "program": "VASP 6.6.1", "settings": {"functional": "TASK"}, "run_in": "TASK", "in_general": "Each meta-GGA is self-consistent on the ground state's structure and magnetic order, without spin–orbit coupling. In our tests against measured gaps, mean errors for s–p semiconductors and wide-gap insulators were: TASK +0.1 and −0.5 eV, mTASK +0.4 and +0.5, LAK −0.2 and −2.4, HLE17 −0.3 and −1.7, and r²SCAN −0.6 and −2.5. All were low for oxides with empty d shells, and TASK averaged −0.7 in oxides and fluorides. VASP gives the levels, and our own scripts find the band edges. Any check in GPAW calls Libxc through a wrapper of our own for LAK and HLE17, and makes some of its PAW files afresh."}, "values": {"band_gap_in_TASK_in_eV": 0.94, "excess_of_the_least_direct_gap_over_the_band_gap_in_TASK_in_eV": 0.29}, "structure": {"cell": {"a": 5.632}, "sites": [["Ru", "4a", 0, 0, 0], ["S", "8c", 0.3878, 0.3878, 0.3878]], "relaxed_in": "r²SCAN", "starting_structure": "a measured one from the Crystallography Open Database"}, "notes_on_the_results": {"notes": ["Band gap in TASK, by VASP, on the structure that r²SCAN gave: 0.94 eV, indirect, from a point near k = (0.45, 0, 0) to Γ. The least direct gap is 1.23 eV, at Γ. Here k is in the reciprocal axes of the conventional cell.", "Band gap in r²SCAN itself, by our DFT code in the ground state: 0.87 eV, indirect, from a point near k = (0.45, 0, 0) to Γ."]}, "run_times": {"this_calculation": ["VASP, TASK ground state and band-edge search (12 atoms, 5×5×5 k-mesh): 2.8 min on 16 vCPUs (Intel Xeon)."]}}